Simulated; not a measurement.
{"formula": "La2GeSi", "space_group": "Amm2", "property": "electric field gradients and quadrupole couplings", "method": {"name": "r²SCAN", "program": "dft", "known_error": "In our tests on 74 crystals, 83 quadrupole couplings of various elements lay typically 10% from the measured ones, and within 25% four times in five, though small ones can be far off."}, "notes": ["The gradients are for atoms at rest. Vzz is the tensor's principal value of largest size. A coupling is the size of eQVzz/h, for the isotope's tabulated quadrupole moment Q (Stone, IAEA, INDC(NDS)-0833, 2021). A site's number counts its element's sites in the structure's order."], "caution": "Some of these results are doubtful; see the notes after them.", "values": {"sites": {"La1": {"Vzz_1e21_V_per_m2": 11.2, "asymmetry": 0.48, "Vzz_axis": "along c", "isotope": "139La", "quadrupole_coupling_size_MHz": 55.6, "highest_NQR_line_MHz": 11.6}, "La2": {"Vzz_1e21_V_per_m2": 2.69, "asymmetry": 0.46, "Vzz_axis": "along b", "isotope": "139La", "quadrupole_coupling_size_MHz": 13.4, "highest_NQR_line_MHz": 2.81}, "La3": {"Vzz_1e21_V_per_m2": 11.6, "asymmetry": 0.36, "Vzz_axis": "along c", "isotope": "139La", "quadrupole_coupling_size_MHz": 57.8, "highest_NQR_line_MHz": 12.2}, "La4": {"Vzz_1e21_V_per_m2": 3.95, "asymmetry": 0.29, "Vzz_axis": "along b", "isotope": "139La", "quadrupole_coupling_size_MHz": 19.7, "highest_NQR_line_MHz": 4.19}, "Ge": {"Vzz_1e21_V_per_m2": -10.7, "asymmetry": 0.54, "isotope": "73Ge", "quadrupole_coupling_size_MHz": 50.9, "highest_NQR_line_MHz": 8.29}, "Si": {"Vzz_1e21_V_per_m2": -3.59, "asymmetry": 0.78}}}, "structure": {"cell": {"a": 6.713, "b": 4.598, "c": 13.669}, "sites": [["La", "2a", 0, 0, 0], ["La", "2a", 0, 0, 0.272], ["La", "2b", 0.5, 0, 0.0976], ["La", "2b", 0.5, 0, 0.8203], ["Ge", "4c", 0.3055, 0, 0.4521], ["Si", "4c", 0.1843, 0, 0.6435]], "relaxed_in": "r²SCAN", "starting_structure": "a calculated one from the Open Quantum Materials Database"}, "ground_state": {"method": "r²SCAN", "program": "dft", "energy_above_hull_meV_per_atom": 16, "magnetic_order": "none"}, "notes_on_the_results": {"notes": ["At Ge and Si, a coarser mesh of k-points may change the gradient by up to a quarter, or by 0.04 × 10²¹ V/m² where it is small."]}, "run_times": {"this_property": ["r²SCAN single point with electric field gradients, 2 runs (8 atoms): 20 s (900 k-points) and 32 s (1,980 k-points) on 16 vCPUs (AMD EPYC)."]}}